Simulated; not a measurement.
{"formula": "KAgCuCl5", "space_group": "C2/c", "property": "altermagnetism and spin splitting", "method": {"name": "r²SCAN+U+rVV10 (U = 3 eV on Cu)", "program": "dft", "known_error": "Its classing of a given order agreed with a second analysis for all 137 antiferromagnets in our tests, so it is as sure as the calculated order and structure."}, "notes": ["In the calculated order, spins are opposed in half of the Cu–Cu pairs at 5.25 Å and in all at 6.06 Å. The real crystal's pattern can be another.", "The remaining notes are on the crystal's structure and ground state.", "In our tests on five chlorides and bromides, the gap in r²SCAN with a U was up to 1.5 eV too narrow.", "r²SCAN+U+rVV10 can choose the wrong magnetic order, or give one to a crystal that really has none.", "Where Cu is beyond divalent, the gap and the moments can be false: r²SCAN with a U gave both to LaCuO₃, whose films are paramagnetic metals (Wang et al., arXiv:2504.07369, 2025)."], "structure": {"cell": {"a": 7.58, "b": 12.504, "c": 9.073, "beta": 111.07}, "sites": [["K", "4e", 0, 0.325, 0.25], ["Ag", "4a", 0, 0, 0], ["Cu", "4e", 0, 0.6606, 0.25], ["Cl", "4e", 0, 0.0718, 0.25], ["Cl", "8f", 0.0632, 0.2256, 0.5879], ["Cl", "8f", 0.163, 0.4608, 0.9362]], "relaxed_in": "r²SCAN+U+rVV10 (U = 3 eV on Cu)", "starting_structure": "a calculated one from the Alexandria database"}, "values": {"is_altermagnet": false, "largest_spin_moment_within_a_sphere_μB": 0.54, "best_other_order_less_best_altermagnet_meV_per_magnetic_atom": -41}, "ground_state": {"method": "r²SCAN+U+rVV10", "program": "dft", "energy_above_hull_meV_per_atom": 66, "magnetic_order": "antiferromagnetic"}, "notes_on_the_results": {"notes": ["It isn't an altermagnet, since a translation takes one spin's atoms to the other's, which makes the two spins' bands the same at every k-point. Of the orders that were searched, the best altermagnet lies 41 meV per Cu higher. That compares the best order of each sort on the structure and k-points of the search's rougher runs, and so leaves out what each gains by relaxing."]}}